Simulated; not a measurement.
{"formula": "C3H8MnN2O6", "space_group": "Pna2_1", "property": "effective masses", "method": {"name": "r²SCAN+U+rVV10 without spin–orbit coupling or phonons, as the bare bands' conductivity masses, averaged over each edge's carriers at 300 K", "program": "The DFT code and BoltzTraP2 26.3.1"}, "notes": ["A carrier's mass is the harmonic mean over directions.", "The distance to the next band is the least at one k-point, among the states within 0.1 eV of the edge.", "The moments are held in their order, which a real crystal may have lost at 300 K. Another order, even of nearly the same energy, can halve or double a heavy mass.", "Values are capped at 50 mₑ. A heavier mass is only rough, and the interpolation's noise can make it far too light.", "These masses can depend strongly on the U, and with the same U two codes differed by a quarter in one of our tests. Real carriers in such a crystal may hop as small polarons, which are left out.", "Coordinates of k are in the reciprocal axes of the conventional cell.", "The remaining notes are on the crystal's structure and ground state.", "In our tests on oxides of divalent Mn or Ni, the gap in r²SCAN with a U was mostly too narrow, by up to 1.8 eV.", "r²SCAN+U+rVV10 can choose the wrong magnetic order, or give one to a crystal that really has none."], "caution": "Some of these results are doubtful; see the notes after them.", "structure": {"cell": {"a": 8.764, "b": 7.828, "c": 11.585}, "sites": [["N", "4a", 0.0589, 0.0053, 0], ["N", "4a", 0.0917, 0.0023, 0.449], ["H", "4a", 0.0471, 0.5663, 0.9823], ["H", "4a", 0.0707, 0.1254, 0.0377], ["H", "4a", 0.0846, 0.1002, 0.3911], ["H", "4a", 0.0698, 0.9114, 0.0625], ["H", "4a", 0.099, 0.8919, 0.4023], ["H", "4a", 0.144, 0.9872, 0.9386], ["H", "4a", 0.1606, 0.1868, 0.7207], ["H", "4a", 0.226, 0.7376, 0.685], ["Mn", "4a", 0.0354, 0.5009, 0.2307], ["C", "4a", 0.0418, 0.4259, 0.9802], ["C", "4a", 0.1778, 0.796, 0.7634], ["C", "4a", 0.2362, 0.2811, 0.6794], ["O", "4a", 0.0158, 0.3537, 0.8855], ["O", "4a", 0.0623, 0.3469, 0.074], ["O", "4a", 0.0595, 0.7313, 0.806], ["O", "4a", 0.1282, 0.7357, 0.1579], ["O", "4a", 0.1842, 0.4265, 0.6571], ["O", "4a", 0.2544, 0.4244, 0.305]], "relaxed_in": "r²SCAN+U+rVV10 (U = 1.7 eV on Mn)", "starting_structure": "a measured one from the Crystallography Open Database"}, "values": {"electron_mass_mₑ": 6.9, "electron_masses_by_direction_mₑ": {"along a": 4.3, "along b": 7.2, "along c": 15}, "electron_density_of_states_mass_mₑ": 8.0, "effective_density_of_conduction_states_at_300_K_per_cm3": 5.7e+20, "conduction_bottom_at": "near k = (0, 0.43, 0.23)", "distance_to_the_next_conduction_band_of_its_spin_eV": 0.0, "hole_mass_mₑ": "over 50", "hole_masses_by_direction_mₑ": {"along b": 49, "along a": "over 50", "along c": "over 50"}, "hole_density_of_states_mass_mₑ": 30, "effective_density_of_valence_states_at_300_K_per_cm3": 4e+21, "valence_top_at": "zone-boundary point k = (0.5, 0, 0)", "distance_to_the_next_valence_band_of_its_spin_eV": 0.0}, "ground_state": {"method": "r²SCAN+U+rVV10", "program": "dft", "energy_above_hull_meV_per_atom": 177, "magnetic_order": "antiferromagnetic"}, "notes_on_the_results": {"notes": ["The valence band comes within 0.02 eV of its top at a point near k = (0, 0.43, 0.23) too.", "Holes, whose edge lies at the zone-boundary point k = (0.5, 0, 0): 49.1 mₑ along b, 69 along a and 71 along c, with a harmonic mean of 61. Their band comes within 0.02 eV of that edge at a point near k = (0, 0.43, 0.23), where the gap counts as direct. Their density-of-states mass, with all bands and valleys, is 29.6 mₑ. At the edge's own wavevector, the next band of its spin lies 0.01 eV lower. Among the states within 0.1 eV of the edge, that vertical distance falls to zero.", "HSE06 puts the conduction bottom at zone-boundary point k = (0, 0.5, 0.5), so the electrons' masses may differ from these.", "HSE06 puts the valence top at zone-boundary point k = (0, 0.5, 0.5), so the holes' masses may differ from these.", "The remaining notes are on the crystal's structure and ground state.", "In rougher runs, whose k-points may differ, another magnetic order lies only 2.1 meV per Mn above the one that is given, and has a gap in r²SCAN+U+rVV10 that is about 0.4 eV narrower."], "on_the_method": {"known_error": "We have no test on magnets or on bands as narrow as its electrons' and holes', whose masses depend strongly on the functional and the U, and whose real carriers often hop as small polarons."}}, "run_times": {"this_property": ["r²SCAN+U+rVV10 single point with band energies, 6 runs (80 atoms, 72 k-points, spin-polarised): from 48 s (bands at 1 k-point) to 7.0 min (bands at 320 k-points) on 16 vCPUs (AMD EPYC), summing to 25 min.", "BoltzTraP2, band interpolation and Boltzmann transport (80 atoms, 24 bands, 346 irreducible k-points): 5 s on 4 vCPUs (AMD EPYC).", "Together these used 6.7 vCPU-hours."]}}